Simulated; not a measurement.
{"formula": "La4ON3", "space_group": "Cmmm", "property": "plasma frequency and Fermi velocity", "method": {"name": "r²SCAN", "program": "The DFT code and BoltzTraP2 26.3.1", "known_error": "In our tests on 28 metals, its plasma frequencies missed the measured ones by 13% in the median and were mostly too high, most of all in the magnets Fe and FeSn, at 1.7 and 2.6 times the measured."}, "notes": ["BoltzTraP2 interpolated the bands from 1547 irreducible k-points. The sums over the Fermi surface are at 300 K, without spin–orbit coupling. The plasma frequency is Drude's, unscreened. All electrons are taken to have one mean free path λ, which isn't calculated. Correlations that make electrons heavier are left out."], "values": {"plasma_frequency_eV": 3.9, "rms_fermi_velocity_1e5_m_per_s": 7.2, "resistivity_times_mean_free_path_1e-16_ohm_m2": 23.4, "lowest_plasma_frequency_eV": 3.85, "highest_plasma_frequency_eV": 3.93, "resistivity_times_mean_free_path_along_best_axis_1e-16_ohm_m2": 22.8, "resistivity_times_mean_free_path_along_worst_axis_1e-16_ohm_m2": 24.4}, "structure": {"cell": {"a": 7.446, "b": 10.503, "c": 3.722}, "sites": [["La", "4g", 0.2457, 0, 0], ["La", "4j", 0, 0.249, 0.5], ["O", "2c", 0.5, 0, 0.5], ["N", "2d", 0, 0, 0.5], ["N", "4e", 0.25, 0.25, 0]], "relaxed_in": "r²SCAN", "starting_structure": "a calculated one from the Alexandria database"}, "ground_state": {"method": "r²SCAN", "program": "dft", "energy_above_hull_meV_per_atom": 0, "magnetic_order": "none"}, "notes_on_the_results": {"notes": ["The plasma frequency is 3.93 eV along a, 3.93 along c and 3.85 along b, with a root mean square of 3.90. On their own k-mesh, these sums have 0.20 states per eV and atom at the Fermi level.", "The resistivity times λ is 22.8 × 10⁻¹⁶ Ω m² along c, 22.9 along a and 24.4 along b, with a harmonic mean of 23.4."]}, "run_times": {"this_property": ["r²SCAN single point with band energies (8 atoms, 324 k-points, bands at 100 k-points): 21 s on 4 vCPUs (Intel Xeon).", "r²SCAN single point with band energies, 6 runs (8 atoms, 324 k-points): from 11 s (bands at 320 k-points) to 27 s (bands at 1,547 k-points) on 16 vCPUs (AMD EPYC), summing to 88 s.", "BoltzTraP2, band interpolation and Boltzmann transport, 4 runs (8 atoms, 2 bands): from 5 s (100 irreducible k-points) to 12 s (1,547 irreducible k-points) on 4 vCPUs, summing to 28 s.", "Together these used 27 vCPU-minutes."]}}